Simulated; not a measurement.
{"formula": "Sc2Mn3Ni", "space_group": "P6_3/mmc", "property": "plasma frequency and Fermi velocity", "method": {"name": "r²SCAN", "program": "The DFT code and BoltzTraP2 26.3.1", "known_error": "In our tests on 28 metals, its plasma frequencies missed the measured ones by 13% in the median and were mostly too high, most of all in the magnets Fe and FeSn, at 1.7 and 2.6 times the measured."}, "notes": ["BoltzTraP2 interpolated the bands from 1248 irreducible k-points. The sums over the Fermi surface are at 300 K, without spin–orbit coupling, averaged over magnetic domains. The plasma frequency is Drude's, unscreened. All electrons are taken to have one mean free path λ, which isn't calculated. Correlations that make electrons heavier are left out.", "These are the figures of the magnetic order that is given, and can change much with that order.", "The remaining notes are on the crystal's structure and ground state.", "r²SCAN can give a metal moments that are too large, or that the real one lacks, and can choose the wrong order.", "r²SCAN's large moments on Mn made several metals' volumes over 5% too large in our tests."], "caution": "The crystal's structure or ground state is in some doubt; see the notes after the results.", "structure": {"cell": {"a": 5.141, "c": 8.316}, "sites": [["Sc", "4f", "1/3", "2/3", 0.0609], ["Mn", "6h", 0.8341, 0.6682, 0.25], ["Ni", "2a", 0, 0, 0]], "relaxed_in": "r²SCAN", "starting_structure": "a calculated one from the Alexandria database"}, "values": {"plasma_frequency_eV": 2.47, "rms_fermi_velocity_1e5_m_per_s": 2.12, "resistivity_times_mean_free_path_1e-16_ohm_m2": 18.4, "lowest_plasma_frequency_eV": 2.41, "highest_plasma_frequency_eV": 2.59, "resistivity_times_mean_free_path_along_best_axis_1e-16_ohm_m2": 16.4, "resistivity_times_mean_free_path_along_worst_axis_1e-16_ohm_m2": 19.6, "spin_polarisation_of_current_percent": 23}, "ground_state": {"method": "r²SCAN", "program": "dft", "energy_above_hull_meV_per_atom": 27, "magnetic_order": "ferrimagnetic"}, "notes_on_the_results": {"notes": ["The plasma frequency is 2.41 eV in the ab plane and 2.59 along c, with a root mean square of 2.47.", "The resistivity times λ is 19.6 × 10⁻¹⁶ Ω m² in the ab plane and 16.4 along c, with a harmonic mean of 18.4.", "The mean plasma frequency is 1.94 eV for the majority spin and 1.53 eV for the minority spin, which add in squares. In these sums the two spins have 0.59 and 0.24 states per eV and atom, with root-mean-square velocities of 1.98 and 2.42 × 10⁵ m/s. With one relaxation time, the current's spin polarisation is 23%, in favour of the majority spin.", "The remaining notes are on the crystal's structure and ground state.", "Another structure of this formula, one from Alexandria in space group C2/m, lies 7 meV per atom below the crystal.", "A non-collinear magnetic order, of which none was calculated, is likely to be lower.", "In its magnetic order, a distortion strains the crystal by up to 2.3% and shifts atoms by up to 0.03 Å, which is averaged out in the structure that is given."]}, "run_times": {"this_property": ["r²SCAN single point with band energies, 9 runs (12 atoms, 500 k-points, spin-polarised): from 21 s (bands at 200 k-points) to 81 s (bands at 475 k-points) on 16 vCPUs, summing to 7.5 min.", "BoltzTraP2, band interpolation and Boltzmann transport, 4 runs (12 atoms, 18 bands): from 5 s (78 irreducible k-points) to 15 s (1,248 irreducible k-points) on 4 vCPUs (AMD EPYC), summing to 35 s.", "Together these used 2.0 vCPU-hours."]}}